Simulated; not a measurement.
{"subject": "A step of wet etching: the Ge–Si bond of GeH(SiH₃)(OH)–SiH₃, attacked in water by water, helped by NH₃, with 3 further water molecules", "context": "The cluster is a free molecule that stands for one site of SiGe, with no lattice to hold it. The etchant is met in ammonia and the SC-1 clean. Clusters and etchants are crossed systematically, so this needn't be a workable etch, and one step's rate isn't a film's etch rate.", "cluster_smiles": "[OH][GeH:1]([SiH3])[SiH3:2]", "etchant_smiles": "[OH2:3].N", "numbered_atoms": "1 is the centre, 2 leaves it, and 3 or an atom like it attacks. Protons on N, O, S and halogens are free to move, so the names are of the starting forms.", "total_charge": 0, "method": {"search": "A learned potential (OrbMol-v2), with a correction for the solvent that we fitted to DFT, searched at random for the complexes, intermediates and saddles, with protons passing directly or by way of the other molecules. It kept only paths on which the named etchant breaks the named bond, though a water may bind the centre too, and which leave the cluster's other bonds whole. So an attack by another of the molecules, on another bond or on a capping group may be faster. Most of that search ran on a quicker network that we taught to copy the potential, which then refined the lowest. All structures are closed shells, so no path by way of radicals, or of the solid's own electrons and holes, was searched.", "structures_and_vibrations": "B3LYP-D4 in PySCF, in a C-PCM continuum of water with SMD's radii (but at least 2 Å for metals), then converged the lowest candidates, followed each saddle downhill to both its ends by relaxations in short steps, and gave the vibrations, by differences of its forces. Its basis is def2-SVP on H to F, and def2-TZVP on heavier atoms without the main groups' f functions, with diffuse functions on N, chalcogens and halogens. Every structure, vibration and energy here is from DFT or beyond. ", "energies": "Final energies are single points by PySCF, in the def2-TZVPD basis with density fitting, in SMD's continuum of water at 25 °C, with SMD18's radii for Br and I and at least 2 Å for each metal. Elements past Kr have def2's scalar-relativistic core potentials, and there is no other relativity, no spin–orbit coupling and no counterpoise correction. The second continuum is C-PCM, with 1.2 times the van der Waals radii (1.32 Å for H, and at least 2.4 Å for metals) and no surface tensions. The values in a vacuum are on the same structures. There most ions with two or more negative charges don't bind their last electrons, which only the basis holds in. CCSD(T) is a composite estimate of its basis limit in a vacuum, with ωB97M-V's solvation energy added: Hartree–Fock in quadruple zeta, MP2's correlation extrapolated from triple and quadruple zeta (both by PySCF), and Psi4's DLPNO-CCSD(T) less its local MP2 in triple zeta, with its normal cut-offs, but for a tight one on pairs and looser ones on triples. The bases are jun-cc-pV(n+d)Z for H, B to F and Al to Cl, cc-pwCVnZ for the d block, and aug-cc-pwCVnZ less its highest diffuse shell for the heavier p block, with core potentials from Cu on. The d block's outer cores and the heavier p block's d shells are correlated, and other cores are frozen. On 14 small reactions of ours, the local approximation was 0.014 eV (0.6% of their mean size) from canonical CCSD(T) on average, and at most 0.04 eV (3%), and bound every complex a little too weakly.", "charges_and_bond_orders": "Charges, Wiberg's bond orders (both in intrinsic atomic orbitals) and frontier levels are ωB97M-V's in SMD. Atoms are numbered by their lines in that point's own structure, and angles are in degrees.", "free_energies": "A free energy adds to each method's energy the zero-point and thermal terms of a rigid rotor and harmonic oscillator, with Grimme's free-rotor entropy for soft modes, at 1 mol/L. Each state is the lowest arrangement that was found for it, with no symmetry number or entropy of conformers, so values are for one bond. Changes of conformer and of hydrogen bonds, the moves of protons away from an intermediate's centre or within the reactants' and products' complexes, and a metal's uptake of water are all taken to be fast.", "barriers_and_rates": "The barrier is the largest rise in free energy along the path, from the separate reactants, their complex, or any intermediate that is reached before that rise's top. B3LYP-D4, with estimated thermal terms, judges which minima off the path are so reached. But where such a minimum seemed deep enough to raise the barrier, and its way in lay within about 30 kJ/mol of that top, ωB97M-V at 25 °C settles it for all methods. Every method's barrier is along the path that is lowest by ωB97M-V, which needn't be its own lowest. Rates are Eyring's, with no tunnelling or recrossing. The continuum is that of pure water at 25 °C at every temperature, which is a rough stand-in for a hot or concentrated bath, and its own entropy is counted in the energy. Bringing molecules together costs a gas's entropy here, so a barrier from the separate reactants probably grows too fast with temperature, by roughly 15 kJ/mol in 100 K, and these rates give no reliable activation energy."}, "known_errors": "These calculations missed their check against measurements, in every method. On 31 measured rates of molecules in water, ωB97M-V's barriers are 13 kJ/mol (17%) off on average, which is over a hundredfold in rate. It orders 49 of 53 clearly different pairs of molecules' rates rightly, but its differences are about as far off as the measured ones are large. Against 19 etch rates of Si, Ge and their compounds, each taken as one site's barrier, it's 27 kJ/mol (30%) off, and orders only 16 of 21 clear pairs rightly, so it doesn't predict selectivities. Its 22 activation energies are 30 kJ/mol (51%) too low on average. No molecule tested an oxidation, fluoride's attack on Si, or any bond of Si or Ge but Si–O, and nothing tested HfO₂, ZrO₂, a low-k film or any III–V compound but AlN. For bonds of Ge, ωB97M-V rightly makes SiGe slower than Si in TMAH, but with a barrier 40 kJ/mol (46%) too high. That of Ge in H₂O₂ is 57 (83%) too high, which wrongly makes it slower than Si there, though it really etches far faster. Water's own path also runs in such a bath, so a barrier above water's doesn't mean that this etchant slows the step. In our own tests, three new searches in place of the one, with an earlier and less thorough way of following them up, moved 102 barriers by 4 kJ/mol (6%) on average, 13 of them by over 10, and by at most 26. Converging and vibrating the structures again in a triple-zeta basis on every atom moved 21 smaller cases' barriers by 1.2 kJ/mol (1.4%) on average, and by at most 4. The forces leave out the grid's response. Adding it, on a finer grid, moved 34 structures' free energies by 0.3 kJ/mol on average (0.4% of a typical barrier), and by at most 3.", "separate_reactants": {"about": "The zero of every level is the cluster alone at 1 mol/L, and the etchant together with its waters at 1 mol/L, each in the continuum.", "cluster": {"centre": "Ge2", "centre's_charge": 0.5, "centre's_neighbours": [{"atoms": "Ge2–Si4", "group": "SiH₃, which leaves", "length_ang": 2.402, "bond_order": 0.96, "charge": 0.42}, {"atoms": "Ge2–O1", "group": "OH", "length_ang": 1.845, "bond_order": 0.73, "charge": -0.89, "hydrogen_bonds_accepted": 0, "angle_from_the_leaving_atom": 108}, {"atoms": "Ge2–Si3", "group": "SiH₃", "length_ang": 2.402, "bond_order": 0.96, "charge": 0.42, "angle_from_the_leaving_atom": 115}, {"atoms": "Ge2–H6", "group": "H", "length_ang": 1.542, "bond_order": 0.95, "charge": -0.08, "angle_from_the_leaving_atom": 112}], "highest_filled_eV": -9.269, "lowest_empty_eV": 0.856}, "etchant_with_its_waters": {"molecules": "NH₃ + 4 H₂O", "highest_filled_eV": -10.638, "imaginary_modes_counted_as_real_per_cm": ["34i"]}}, "mechanism": "associative: the centre takes a new group, and the bond breaks afterwards", "lowest_path_found": [{"point": "the reactants' complex", "molecules": "GeSi₂H₈O + NH₃ + 4 H₂O", "free_energy_at_25_C_kJ_per_mol": {"ωB97M-V": 20.5, "PBE0-D3(BJ)": 14.7, "r²SCAN-D4": 16.3, "LC-ωPBE-D3(BJ)": 17.5, "ωB97M-V in C-PCM": 22.8}, "energy_without_thermal_terms_by_ωB97M-V_kJ_per_mol": -34.6, "centre": "Ge2", "centre's_charge": 0.47, "centre's_neighbours": [{"atoms": "Ge2–Si4", "group": "SiH₃, which leaves", "length_ang": 2.395, "bond_order": 0.98, "charge": 0.43}, {"atoms": "Ge2–O1", "group": "OH", "length_ang": 1.843, "bond_order": 0.72, "charge": -0.82, "hydrogen_bonds_accepted": 2, "angle_from_the_leaving_atom": 105}, {"atoms": "Ge2–Si3", "group": "SiH₃", "length_ang": 2.399, "bond_order": 0.97, "charge": 0.42, "angle_from_the_leaving_atom": 116}, {"atoms": "Ge2–H11", "group": "H", "length_ang": 1.547, "bond_order": 0.94, "charge": -0.08, "angle_from_the_leaving_atom": 112}]}, {"point": "saddle 1", "what": "Between the two ends of its descents, Ge2–O5 forms and H19 moves from O5 to N6.", "unstable_mode_per_cm": "653i", "that_mode_mostly_changes": ["O5–H19", "N6–H19"], "free_energy_at_25_C_kJ_per_mol": {"ωB97M-V": 45.0, "PBE0-D3(BJ)": 41.8, "r²SCAN-D4": 35.8, "LC-ωPBE-D3(BJ)": 41.8, "ωB97M-V in C-PCM": 45.3}, "energy_without_thermal_terms_by_ωB97M-V_kJ_per_mol": -4.1, "note": "By ωB97M-V, with the thermal terms, it lies under a neighbouring minimum, and so is no barrier from that side.", "centre": "Ge2", "centre's_charge": 0.47, "centre's_neighbours": [{"atoms": "Ge2–Si4", "group": "SiH₃, which leaves", "length_ang": 2.39, "bond_order": 0.97, "charge": 0.41}, {"atoms": "Ge2–O1", "group": "OH", "length_ang": 1.921, "bond_order": 0.58, "charge": -0.88, "hydrogen_bonds_accepted": 1, "angle_from_the_leaving_atom": 103}, {"atoms": "Ge2–Si3", "group": "SiH₃", "length_ang": 2.387, "bond_order": 0.97, "charge": 0.43, "angle_from_the_leaving_atom": 117}, {"atoms": "Ge2–O5", "group": "OH", "length_ang": 2.484, "bond_order": 0.18, "charge": -0.84, "hydrogen_bonds_accepted": 2, "angle_from_the_leaving_atom": 81}, {"atoms": "Ge2–H11", "group": "H", "length_ang": 1.534, "bond_order": 0.94, "charge": -0.09, "angle_from_the_leaving_atom": 118}], "other_changing_bonds": [{"atoms": "O5–H19", "length_ang": 1.297, "bond_order": 0.36}, {"atoms": "N6–H19", "length_ang": 1.218, "bond_order": 0.51}], "other_imaginary_modes_counted_as_real_per_cm": ["15i"]}, {"point": "intermediate 1", "what": "an adduct", "molecules": "GeSi₂H₉O₂⁻ + NH₄⁺ + 3 H₂O", "free_energy_at_25_C_kJ_per_mol": {"ωB97M-V": 55.8, "PBE0-D3(BJ)": 53.4, "r²SCAN-D4": 47.4, "LC-ωPBE-D3(BJ)": 53.6, "ωB97M-V in C-PCM": 56.6}, "energy_without_thermal_terms_by_ωB97M-V_kJ_per_mol": -7.7, "centre": "Ge2", "centre's_charge": 0.48, "centre's_neighbours": [{"atoms": "Ge2–Si4", "group": "SiH₃, which leaves", "length_ang": 2.39, "bond_order": 0.97, "charge": 0.4}, {"atoms": "Ge2–O1", "group": "OH", "length_ang": 2.24, "bond_order": 0.3, "charge": -0.88, "hydrogen_bonds_accepted": 2, "angle_from_the_leaving_atom": 85}, {"atoms": "Ge2–Si3", "group": "SiH₃", "length_ang": 2.387, "bond_order": 0.97, "charge": 0.42, "angle_from_the_leaving_atom": 119}, {"atoms": "Ge2–O5", "group": "OH", "length_ang": 1.983, "bond_order": 0.5, "charge": -0.91, "hydrogen_bonds_accepted": 1, "angle_from_the_leaving_atom": 98}, {"atoms": "Ge2–H11", "group": "H", "length_ang": 1.537, "bond_order": 0.93, "charge": -0.1, "angle_from_the_leaving_atom": 120}]}, {"point": "saddle 2", "what": "Between the two ends of its descents, Ge2–Si4 breaks.", "unstable_mode_per_cm": "34i", "that_mode_mostly_changes": ["Ge2–Si4"], "free_energy_at_25_C_kJ_per_mol": {"ωB97M-V": 122.8, "PBE0-D3(BJ)": 119.3, "r²SCAN-D4": 119.2, "LC-ωPBE-D3(BJ)": 132.1, "ωB97M-V in C-PCM": 122.2}, "energy_without_thermal_terms_by_ωB97M-V_kJ_per_mol": 58.0, "centre": "Ge2", "centre's_charge": 0.94, "centre's_neighbours": [{"atoms": "Ge2–Si4", "group": "SiH₃, which leaves", "length_ang": 3.481, "bond_order": 0.13, "charge": -0.28}, {"atoms": "Ge2–O1", "group": "OH", "length_ang": 1.829, "bond_order": 0.73, "charge": -0.86, "hydrogen_bonds_accepted": 1, "angle_from_the_leaving_atom": 170}, {"atoms": "Ge2–Si3", "group": "SiH₃", "length_ang": 2.384, "bond_order": 0.96, "charge": 0.42, "angle_from_the_leaving_atom": 74}, {"atoms": "Ge2–O5", "group": "OH", "length_ang": 1.853, "bond_order": 0.66, "charge": -0.82, "hydrogen_bonds_accepted": 2, "angle_from_the_leaving_atom": 71}, {"atoms": "Ge2–H11", "group": "H", "length_ang": 1.538, "bond_order": 0.91, "charge": -0.1, "angle_from_the_leaving_atom": 81}]}, {"point": "intermediate 2", "what": "an intermediate with the bond broken and a new group on the centre", "molecules": "GeSiH₆O₂ + SiH₃⁻ + NH₄⁺ + 3 H₂O", "free_energy_at_25_C_kJ_per_mol": {"ωB97M-V": 113.2, "PBE0-D3(BJ)": 107.8, "r²SCAN-D4": 106.5, "LC-ωPBE-D3(BJ)": 122.2, "ωB97M-V in C-PCM": 113.4}, "energy_without_thermal_terms_by_ωB97M-V_kJ_per_mol": 50.9, "centre": "Ge2", "centre's_charge": 0.99, "centre's_neighbours": [{"atoms": "Ge2–Si4", "group": "SiH₃, which leaves", "length_ang": 4.287, "bond_order": 0, "charge": -0.29}, {"atoms": "Ge2–O1", "group": "OH", "length_ang": 1.82, "bond_order": 0.74, "charge": -0.85, "hydrogen_bonds_accepted": 1, "angle_from_the_leaving_atom": 48}, {"atoms": "Ge2–Si3", "group": "SiH₃", "length_ang": 2.393, "bond_order": 0.95, "charge": 0.41, "angle_from_the_leaving_atom": 69}, {"atoms": "Ge2–O8", "group": "OH", "length_ang": 1.821, "bond_order": 0.74, "charge": -0.88, "hydrogen_bonds_accepted": 1, "angle_from_the_leaving_atom": 97}, {"atoms": "Ge2–H11", "group": "H", "length_ang": 1.537, "bond_order": 0.92, "charge": -0.09, "angle_from_the_leaving_atom": 147}]}, {"point": "saddle 3", "what": "Between the two ends of its descents, H19 moves from O5 to Si4.", "unstable_mode_per_cm": "1147i", "that_mode_mostly_changes": ["O5–H19", "Si4–H19"], "free_energy_at_25_C_kJ_per_mol": {"ωB97M-V": 124.5, "PBE0-D3(BJ)": 115.2, "r²SCAN-D4": 103.0, "LC-ωPBE-D3(BJ)": 128.1, "ωB97M-V in C-PCM": 127.6}, "energy_without_thermal_terms_by_ωB97M-V_kJ_per_mol": 72.0, "centre": "Ge2", "centre's_charge": 0.98, "centre's_neighbours": [{"atoms": "Ge2–Si4", "group": "SiH₃, which leaves", "length_ang": 4.142, "bond_order": 0, "charge": -0.02}, {"atoms": "Ge2–O1", "group": "OH", "length_ang": 1.834, "bond_order": 0.72, "charge": -0.86, "hydrogen_bonds_accepted": 1, "angle_from_the_leaving_atom": 131}, {"atoms": "Ge2–Si3", "group": "SiH₃", "length_ang": 2.4, "bond_order": 0.94, "charge": 0.39, "angle_from_the_leaving_atom": 69}, {"atoms": "Ge2–O5", "group": "OH", "length_ang": 1.795, "bond_order": 0.8, "charge": -0.89, "hydrogen_bonds_accepted": 2, "angle_from_the_leaving_atom": 43}, {"atoms": "Ge2–H11", "group": "H", "length_ang": 1.541, "bond_order": 0.91, "charge": -0.11, "angle_from_the_leaving_atom": 123}], "other_changing_bonds": [{"atoms": "Si4–H19", "length_ang": 1.854, "bond_order": 0.53}, {"atoms": "O5–H19", "length_ang": 1.227, "bond_order": 0.4}]}, {"point": "the products' complex", "molecules": "GeSiH₆O₂ + SiH₄ + NH₃ + 3 H₂O", "free_energy_at_25_C_kJ_per_mol": {"ωB97M-V": 1.0, "PBE0-D3(BJ)": 14.6, "r²SCAN-D4": 3.9, "LC-ωPBE-D3(BJ)": 6.6, "ωB97M-V in C-PCM": -0.4}, "energy_without_thermal_terms_by_ωB97M-V_kJ_per_mol": -45.8, "centre": "Ge2", "centre's_charge": 0.98, "centre's_neighbours": [{"atoms": "Ge2–Si4", "group": "SiH₄, which leaves", "length_ang": 4.124, "bond_order": 0, "charge": 0.57}, {"atoms": "Ge2–O1", "group": "OH", "length_ang": 1.823, "bond_order": 0.74, "charge": -0.86, "hydrogen_bonds_accepted": 1}, {"atoms": "Ge2–Si3", "group": "SiH₃", "length_ang": 2.397, "bond_order": 0.95, "charge": 0.41}, {"atoms": "Ge2–O5", "group": "OH", "length_ang": 1.81, "bond_order": 0.76, "charge": -0.86, "hydrogen_bonds_accepted": 1}, {"atoms": "Ge2–H11", "group": "H", "length_ang": 1.538, "bond_order": 0.92, "charge": -0.1}], "imaginary_modes_counted_as_real_per_cm": ["29i"]}], "barrier": {"at_25_C_kJ_per_mol": {"ωB97M-V": 124.5, "PBE0-D3(BJ)": 119.3, "r²SCAN-D4": 119.2, "LC-ωPBE-D3(BJ)": 132.1, "ωB97M-V in C-PCM": 127.6}, "range_over_the_methods_kJ_per_mol": 12.9, "that_range_as_percent_of_ωB97M-V's_barrier": 10, "by_ωB97M-V_it_runs": "from the separate reactants to saddle 3", "its_parts_by_ωB97M-V_kJ_per_mol": {"energy_in_a_vacuum": 120.8, "the_continuum": -48.8, "zero_point_energy": -3.5, "thermal_enthalpy": -2.3, "minus_T_times_entropy": 58.2}, "the_same_rise_by_the_structures'_B3LYP-D4_kJ_per_mol": 123.3}, "rates": [{"celsius": 25, "barrier_by_ωB97M-V_kJ_per_mol": 124.5, "log10_of_the_rate_per_second_with_1_mol_per_L_of_etchant": {"ωB97M-V": -9.0, "PBE0-D3(BJ)": -8.1, "r²SCAN-D4": -8.1, "LC-ωPBE-D3(BJ)": -10.4, "ωB97M-V in C-PCM": -9.6}, "log10_of_the_dilute_rate_constant_from_the_separate_reactants_by_ωB97M-V_L_per_mol_s": -9.0}, {"celsius": 80, "barrier_by_ωB97M-V_kJ_per_mol": 135.5, "log10_of_the_rate_per_second_with_1_mol_per_L_of_etchant": {"ωB97M-V": -7.2, "PBE0-D3(BJ)": -6.4, "r²SCAN-D4": -6.4, "LC-ωPBE-D3(BJ)": -8.3, "ωB97M-V in C-PCM": -7.6}}], "another_path": {"mechanism": "direct: no adduct of the new group was found to lie on the path", "points": ["the reactants' complex", {"point": "saddle 4", "what": "Between the two ends of its descents, Ge2–O8 forms, Ge2–Si4 breaks and H22 moves from O8 to N6.", "unstable_mode_per_cm": "30i", "that_mode_mostly_changes": ["Ge2–Si4"], "free_energy_at_25_C_kJ_per_mol": {"ωB97M-V": 121.9, "PBE0-D3(BJ)": 118.2, "r²SCAN-D4": 117.5, "LC-ωPBE-D3(BJ)": 131.5, "ωB97M-V in C-PCM": 121.5}, "energy_without_thermal_terms_by_ωB97M-V_kJ_per_mol": 55.6, "centre": "Ge2", "centre's_charge": 0.94, "centre's_neighbours": [{"atoms": "Ge2–Si4", "group": "SiH₃, which leaves", "length_ang": 3.457, "bond_order": 0.14, "charge": -0.28}, {"atoms": "Ge2–O1", "group": "OH", "length_ang": 1.852, "bond_order": 0.66, "charge": -0.82, "hydrogen_bonds_accepted": 2, "angle_from_the_leaving_atom": 72}, {"atoms": "Ge2–Si3", "group": "SiH₃", "length_ang": 2.387, "bond_order": 0.95, "charge": 0.41, "angle_from_the_leaving_atom": 74}, {"atoms": "Ge2–O8", "group": "OH", "length_ang": 1.834, "bond_order": 0.72, "charge": -0.86, "hydrogen_bonds_accepted": 1, "angle_from_the_leaving_atom": 171}, {"atoms": "Ge2–H11", "group": "H", "length_ang": 1.535, "bond_order": 0.92, "charge": -0.09, "angle_from_the_leaving_atom": 81}]}, "intermediate 2", "saddle 3", "the products' complex"], "barrier_at_25_C_kJ_per_mol": {"ωB97M-V": 124.5, "PBE0-D3(BJ)": 118.2, "r²SCAN-D4": 117.5, "LC-ωPBE-D3(BJ)": 131.5, "ωB97M-V in C-PCM": 127.6}}, "net_reaction": {"about": "That bond's reaction with the neutral reagent, between separate molecules in the continuum with no explicit water, each at 1 mol/L but for water, which is pure. Against eight measured equilibria, ωB97M-V's net reactions are 28 kJ/mol (109%) too favourable for the four in which HF replaces a borate's OH, and 6 (47%) off on average for the rest.", "smiles": "O + [OH][GeH]([SiH3])[SiH3] >> [OH][GeH]([OH])[SiH3] + [SiH4]", "free_energy_at_25_C_kJ_per_mol": {"ωB97M-V": -33.1, "PBE0-D3(BJ)": -16.0, "r²SCAN-D4": -27.5, "LC-ωPBE-D3(BJ)": -24.0, "CCSD(T)": -26.7, "ωB97M-V in C-PCM": -34.2}, "energy_without_thermal_terms_by_ωB97M-V_kJ_per_mol": -15.3}, "starts_in_the_search": 9727, "series": ["Ge(SiH₃)–SiH₃, with H or OH on the centre, in which what changes is the number of OH groups on the centre", "GeH(SiH₃)(OH)–SiH₃ with each etchant"], "structures_ang": {"the separate cluster": ["O -0.062 -1.923 1.148", "Ge 0.509 -0.267 0.570", "Si -1.205 1.333 1.089", "Si 1.058 -0.444 -1.761", "H -0.868 -2.200 0.685", "H 1.766 -0.060 1.440", "H -2.443 0.994 0.341", "H -0.759 2.695 0.695", "H -1.500 1.316 2.546", "H -0.163 -0.792 -2.533", "H 1.589 0.853 -2.253", "H 2.079 -1.503 -1.968"], "the reactants' complex": ["O 0.329 0.500 0.718", "Ge -0.766 1.484 -0.390", "Si 0.659 2.444 -2.065", "Si -2.389 -0.086 -1.186", "O -0.938 -1.031 2.546", "N 2.174 2.043 1.927", "O 0.051 -3.396 -1.110", "O -1.463 -3.463 1.256", "O 1.770 -1.324 -0.658", "H 1.793 2.939 2.241", "H -1.412 2.573 0.498", "H -0.142 3.224 -3.043", "H 1.372 1.353 -2.779", "H 1.661 3.339 -1.431", "H -1.731 -1.115 -2.028", "H -3.393 0.640 -2.006", "H -3.073 -0.746 -0.046", "H -1.764 -0.572 2.757", "H -0.482 -0.442 1.888", "H 2.582 1.593 2.750", "H 1.021 1.090 1.183", "H 2.949 2.260 1.295", "H 0.675 -2.634 -0.993", "H -0.546 -3.116 -1.821", "H -1.287 -2.602 1.698", "H -0.937 -3.433 0.426", "H 1.251 -0.642 -0.154", "H 2.038 -0.878 -1.475"], "saddle 1": ["O 2.238 1.474 0.683", "Ge 1.108 -0.023 0.267", "Si 2.626 -1.821 -0.132", "Si -0.266 -0.192 2.215", "O -0.508 -1.732 -0.533", "N -2.535 -0.286 -0.881", "O -0.036 -2.468 -3.048", "O -1.861 2.551 -0.308", "O 0.439 3.453 0.933", "H 2.746 1.328 1.495", "H 0.502 0.638 -0.978", "H 4.004 -1.468 0.310", "H 2.195 -3.028 0.619", "H 2.680 -2.156 -1.580", "H 0.249 0.679 3.306", "H -0.261 -1.596 2.705", "H -1.671 0.199 1.936", "H -0.695 -2.480 0.053", "H -1.581 -1.020 -0.693", "H -3.322 -0.553 -0.284", "H -2.287 0.696 -0.669", "H -2.847 -0.339 -1.854", "H 0.927 -2.489 -3.152", "H -0.183 -2.217 -2.089", "H -1.033 2.859 0.137", "H -2.579 2.966 0.193", "H 1.170 2.778 0.853", "H 0.778 4.249 0.497"], "intermediate 1": ["O -0.677 0.941 -1.383", "Ge -0.197 0.689 0.791", "Si -1.407 2.722 1.112", "Si 2.080 0.791 0.072", "O 0.121 0.174 2.679", "N 0.009 -1.432 -2.333", "O 1.426 -2.115 2.353", "O -3.273 0.718 -1.842", "O 0.949 -3.053 -0.178", "H -0.278 1.717 -1.802", "H -1.000 -0.605 0.581", "H -1.335 3.212 2.516", "H -0.858 3.782 0.225", "H -2.842 2.531 0.765", "H 2.307 2.049 -0.690", "H 2.409 -0.346 -0.828", "H 3.038 0.767 1.212", "H 0.653 0.835 3.147", "H 0.762 -1.382 -3.026", "H -0.253 -0.431 -1.999", "H 0.329 -2.011 -1.525", "H -0.804 -1.879 -2.768", "H 0.968 -1.240 2.539", "H 2.370 -1.940 2.479", "H -2.292 0.840 -1.658", "H -3.717 1.196 -1.127", "H 0.405 -3.842 -0.040", "H 1.106 -2.689 0.731"], "saddle 2": ["O -0.838 -1.041 -1.504", "Ge 0.765 -0.608 -0.737", "Si 1.208 -2.342 0.838", "Si 3.464 0.503 1.159", "O 0.282 0.969 0.106", "N -1.844 0.465 1.855", "O -2.761 -1.663 0.281", "O -1.665 0.917 -3.243", "O -0.646 2.863 -1.613", "H -1.135 -0.371 -2.170", "H 1.732 -0.272 -1.885", "H 0.761 -1.879 2.174", "H 2.652 -2.671 0.855", "H 0.438 -3.562 0.471", "H 3.855 -0.179 2.466", "H 4.517 -0.153 0.272", "H 4.203 1.818 1.398", "H -1.025 0.756 1.265", "H 1.110 1.191 0.602", "H -2.285 -0.365 1.389", "H -1.521 0.209 2.794", "H -2.520 1.232 1.928", "H -2.563 -2.552 0.612", "H -2.076 -1.487 -0.419", "H -1.161 0.918 -4.071", "H -1.320 1.691 -2.729", "H -0.297 2.234 -0.931", "H -1.330 3.379 -1.159"], "intermediate 2": ["O -1.489 -0.143 0.189", "Ge -0.737 -0.885 1.671", "Si -0.621 0.706 3.456", "Si -0.783 3.130 0.170", "O 1.395 -3.140 -0.677", "N 1.685 0.661 -0.696", "O -1.652 -1.240 -2.265", "O 0.999 -1.250 1.259", "O 1.005 -1.269 -2.673", "H -1.229 0.825 0.096", "H -1.488 -2.215 1.832", "H -1.929 1.390 3.591", "H -0.298 -0.008 4.718", "H 0.447 1.688 3.151", "H -1.584 3.601 1.377", "H -1.408 4.055 -0.867", "H 0.475 3.950 0.439", "H 0.698 -3.807 -0.759", "H 1.284 -2.555 -1.466", "H 1.526 0.094 -1.555", "H 0.921 1.362 -0.587", "H 2.593 1.134 -0.734", "H 1.627 0.013 0.123", "H -2.183 -0.630 -2.798", "H 1.091 -2.006 0.624", "H -1.627 -0.838 -1.356", "H 0.011 -1.240 -2.665", "H 1.270 -1.383 -3.597"], "saddle 3": ["O -1.340 -0.943 -1.413", "Ge 0.148 -1.545 -0.527", "Si 2.048 -1.424 -1.987", "Si 3.272 0.539 1.222", "O 0.375 -0.456 0.883", "N -3.266 -0.212 0.468", "O -0.829 1.608 -2.317", "O -0.489 2.058 0.357", "O -1.578 -0.494 2.697", "H -1.162 -0.072 -1.846", "H -0.310 -2.933 -0.039", "H 3.268 -1.880 -1.275", "H 2.226 -0.022 -2.439", "H 1.817 -2.293 -3.170", "H 3.513 1.569 2.305", "H 4.352 -0.471 1.546", "H 3.886 1.235 0.027", "H -3.568 0.754 0.308", "H 1.536 -0.083 1.026", "H -2.752 -0.275 1.381", "H -4.089 -0.822 0.482", "H -2.605 -0.507 -0.298", "H -0.683 1.880 -1.375", "H 0.041 1.677 -2.737", "H -1.340 2.178 0.804", "H -0.206 1.129 0.581", "H -1.480 0.296 3.249", "H -0.784 -0.489 2.087"], "the products' complex": ["O -1.309 -1.295 -1.343", "Ge 0.436 -0.953 -0.937", "Si 0.986 -2.579 0.737", "Si 3.401 0.782 1.343", "O 0.499 0.742 -0.308", "N -0.822 0.832 2.043", "O -2.907 -1.285 0.898", "O -2.135 0.549 -3.211", "O -0.634 2.494 -2.016", "H -1.650 -0.672 -2.034", "H 1.241 -0.896 -2.246", "H 0.355 -2.183 2.019", "H 2.458 -2.656 0.900", "H 0.462 -3.898 0.304", "H 2.988 2.188 1.127", "H 2.388 0.074 2.160", "H 4.697 0.766 2.071", "H 0.036 0.819 0.596", "H 3.574 0.092 0.043", "H -1.609 0.190 1.902", "H -0.286 0.487 2.842", "H -1.211 1.738 2.313", "H -2.383 -1.269 0.059", "H -3.771 -0.921 0.657", "H -3.070 0.788 -3.125", "H -1.634 1.320 -2.838", "H -0.168 1.892 -1.374", "H 0.067 2.854 -2.581"], "saddle 4": ["O -0.417 0.635 -0.658", "Ge -0.401 -0.134 1.027", "Si 1.228 0.916 2.420", "Si -1.418 3.150 1.385", "O 2.805 -1.618 -0.140", "N -1.179 -2.960 -1.548", "O 2.116 0.529 -1.689", "O 0.156 -1.821 0.571", "O -1.900 -0.473 -2.645", "H -0.679 1.565 -0.450", "H -1.841 -0.382 1.497", "H 2.048 1.827 1.586", "H 0.565 1.664 3.514", "H 2.119 -0.116 3.020", "H -2.455 4.039 0.701", "H -0.520 4.263 1.912", "H -2.195 2.898 2.672", "H 2.665 -0.806 -0.690", "H 3.365 -1.333 0.597", "H -1.547 -2.127 -2.066", "H -1.956 -3.561 -1.252", "H -0.653 -2.600 -0.705", "H -0.550 -3.499 -2.152", "H 2.567 1.357 -1.464", "H 1.123 -1.827 0.358", "H 1.193 0.638 -1.348", "H -1.413 -0.006 -1.918", "H -2.828 -0.219 -2.534"]}, "run_times": ["search by a learned potential (OrbMol-v2) plus a model of solvation (28 atoms): 791 s on 32 vCPUs (AMD EPYC).", "convergence of saddles, with the descents to their ends, by B3LYP-D4 in C-PCM water, in PySCF, 4 runs (28 atoms): 681 to 924 s each on 8 vCPUs (AMD EPYC, Intel Xeon).", "relaxation of the lowest candidates by B3LYP-D4 in C-PCM water, in PySCF, 4 runs (28 atoms): 306 to 529 s each on 8 vCPUs (AMD EPYC, Intel Xeon).", "vibrations by B3LYP-D4 in C-PCM water, in PySCF, 8 runs (28 atoms): 833 to 1,238 s each on 16 vCPUs (AMD EPYC, Intel Xeon).", "search by a learned potential (OrbMol-v2) plus a model of solvation, 2 runs (12 to 16 atoms): 15 to 433 s each on 16 vCPUs (AMD EPYC).", "relaxation of the lowest candidates by B3LYP-D4 in C-PCM water, in PySCF, 5 runs (3 to 16 atoms): 15 to 155 s each on 4 vCPUs (AMD EPYC).", "vibrations by B3LYP-D4 in C-PCM water, in PySCF, 5 runs (3 to 16 atoms): 7 to 267 s each on 4 vCPUs (AMD EPYC, Intel Xeon).", "search by a learned potential (OrbMol-v2) plus a model of solvation, 3 runs (3 to 10 atoms): 10 to 291 s each on 4 vCPUs (AMD EPYC).", "def2-TZVPD single points in PySCF, in four functionals in SMD water, and in ωB97M-V also in C-PCM and a vacuum, 13 runs (3 to 28 atoms): 18 to 1,154 s each on 4 vCPUs (AMD EPYC, Intel Xeon)."]}